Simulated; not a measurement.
{"formula": "CaZn4Ge3", "space_group": "P4/mmm", "property": "orbital make-up of the electronic states", "method": {"name": "r²SCAN, with Löwdin's projections of the states", "program": "our DFT code", "known_error": "In our tests on 61 crystals, our DFT code and VASP agreed within 0.05 eV on a centre and 1 point on a share nine times in ten, but another choice of orbitals often changes a share by 10 to 60% of itself, and typically moves a centre by 0.1 eV, or by 0.3 for an early metal's d and 0.7 for a metal's p."}, "notes": ["Our DFT code projects the states on free atoms' orbitals, made orthogonal by Löwdin's method, and our own script averages over energy, so counts and shares are approximate.", "A shell's centre is the mean energy of the middle 80% of its filled states, over all its element's atoms, and its marks are the means around their 10% and 90% points. Its count includes its share of the bonds, so a formally empty shell has one too.", "In our tests against measurement (in arXiv:1505.05245 and arXiv:2007.11150), r²SCAN put the d states of Zn and Cd 1.6 to 3.2 eV too high.", "Energies are from the Fermi level, and states are counted down to −17 eV. A shell may have gaps between its marks, so its centre is a mean and needn't be a level. Weight in a distant band can pull a mark far out, and the centre too.", "Densities of states are of both spins, and are converged to about 5%, except beside narrow peaks and in dips. Those at the Fermi level are averaged over about 0.1 eV, so beside a steep edge they take in its tail.", "The rest of the states lies in shells that aren't named, such as most elements' outer s, or in no orbital, as between the atoms. Most metals' empty p shells aren't projected on, so their neighbours' counts and shares take in part of that weight.", "The empty d shell of Ca is projected on for the shares, and not for the counts.", "The d shell of Ca is wide enough to take in part of the neighbours' states, so its weight at the Fermi level can be too high."], "values": {"filled_shells": {"Zn 3d": {"electrons_per_atom": 10.0, "centre_eV": -8.03, "lower_mark_eV": -8.3, "upper_mark_eV": -7.7}, "Ge 4s": {"electrons_per_atom": 1.6, "centre_eV": -9.36, "lower_mark_eV": -11.4, "upper_mark_eV": -3.8}, "Ge 4p": {"electrons_per_atom": 4.0, "centre_eV": -3.56, "lower_mark_eV": -7.4, "upper_mark_eV": -1.0}}, "states_at_the_fermi_level_per_eV_per_atom": 0.17, "mean_states_per_eV_per_atom_in_ranges_from_the_fermi_level": {"−1.5 to 0 eV": 0.23, "−0.3 to 0 eV": 0.2, "0 to 0.3 eV": 0.11, "0 to 1.5 eV": 0.33}, "shares_at_the_fermi_level_percent": {"Ge 4p": 51, "Ca 3d": 9, "Ge 4s": 4, "Zn 3d": 3, "the rest": 33}, "states_at_the_fermi_level_per_eV_per_atom_of_its_element": {"Ca 3d": 0.13, "Zn 3d": 0.009, "Ge 4s": 0.018, "Ge 4p": 0.23}}, "structure": {"cell": {"a": 4.308, "c": 8.021}, "sites": [["Ca", "1a", 0, 0, 0], ["Zn", "4i", 0, 0.5, 0.32], ["Ge", "1b", 0, 0, 0.5], ["Ge", "2h", 0.5, 0.5, 0.1539]], "relaxed_in": "r²SCAN", "starting_structure": "a calculated one from the Alexandria database"}, "ground_state": {"method": "r²SCAN", "program": "our DFT code", "energy_above_hull_meV_per_atom": 62, "magnetic_order": "none"}, "notes_on_the_results": {"notes": ["Within 1.5 eV of the Fermi level the density of states, per eV and atom and averaged over about 0.1 eV, is highest (0.60) at +1.30 eV. Within 1.5 eV of the Fermi level it is lowest (0.096) at +0.15 eV."]}, "run_times": {"this_property": ["Our DFT code, r²SCAN single point with density of states, 2 runs (8 atoms, 320 k-points, 1,800-point k-mesh for the density of states): 36 to 37 s each on 4 vCPUs (AMD EPYC).", "Of these, the runs added for the analysis of the shells (methods run: r²SCAN) used 2.4 vCPU-minutes.", "Of these, the runs added for the analysis of the Fermi level (methods run: r²SCAN) used 2.5 vCPU-minutes.", "A calculation may also rest on runs that weren't added for it."]}}